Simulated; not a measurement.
{"formula": "ScMgRuCu", "space_group": "F-43m", "property": "Mössbauer parameters", "of": {"nucleus": "99Ru"}, "method": {"name": "r²SCAN", "program": "dft", "known_error": "In our tests its isomer shifts missed 11 measured ones by 0.06 mm/s on average, of a range of 1.9."}, "notes": ["The parameters are for atoms at rest. Velocities are for the γ ray of 89.4 keV.", "The isomer shift is against Ru metal, from the density at the nucleus by a straight line that is fitted to the measured shifts of 11 sites. Four of those are complex ions, which we calculated in salts of our own choice."], "values": {"sites": {"Ru": {"isomer_shift_mm_per_s": -0.13, "quadrupole_coupling_mm_per_s": 0}}}, "structure": {"cell": {"a": 6.31}, "sites": [["Sc", "4a", 0, 0, 0], ["Mg", "4b", 0.5, 0.5, 0.5], ["Ru", "4c", 0.25, 0.25, 0.25], ["Cu", "4d", 0.75, 0.75, 0.75]], "relaxed_in": "r²SCAN", "starting_structure": "a calculated one from the Alexandria database"}, "ground_state": {"method": "r²SCAN", "program": "dft", "energy_above_hull_meV_per_atom": 110, "magnetic_order": "none"}, "notes_on_the_results": {"notes": ["By Löwdin's projections, Ru's d orbitals hold 7.95 electrons. These counts move charge from anions to cations, so they compare only between sites with like neighbours, and to about 0.03 electron."]}, "run_times": {"this_property": ["r²SCAN single point with electric field gradients, 2 runs (4 atoms): 24 s (18×18×18 k-mesh) and 47 s (25×25×25 k-mesh) on 4 vCPUs (Intel Xeon).", "r²SCAN single point (4 atoms, 15×15×15 k-mesh): 24 s on 4 vCPUs (Intel Xeon).", "Together these used 6.3 vCPU-minutes."]}}